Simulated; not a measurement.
{"formula": "Ca2GaGeP", "space_group": "P2_1/m", "property": "Seebeck coefficient against doping and temperature", "of": {"carriers": "electrons"}, "method": {"name": "Boltzmann equation at a constant relaxation time, on r²SCAN's bands with spin–orbit coupling and without rVV10", "program": "The DFT code and BoltzTraP2 26.3.1", "known_error": "In our tests on six undoped semimetals at 300 K, it had the wrong sign in four, and missed the measured coefficients by 9 to 177 μV/K. In later tests with the DFT code on ScAs and WSi₂, whose bands overlap by over 1 eV, it had the right signs, and missed their small coefficients by up to 7 μV/K. In our tests on 18 doped crystals with gaps under 1 eV in r²SCAN, it missed 76 measured coefficients by 24 μV/K in the median, and nine in ten by under 100. Our checks add no k-points between the lines that a note describes, so a value can occasionally be off by several times what they show, above all where many bands cross near an edge, as in a supercell."}, "notes": ["The undoped values hang on the gap, and the coefficient above all on the assumption that electrons and holes have the same relaxation time.", "Each mass is that of one parabolic band with as many electrons and the same conductivity or Seebeck coefficient. Those are of the electrons alone, and count the undoped crystal's own among them.", "The values without an axis are for grains of all orientations side by side. In so low a symmetry the axes are the conductivity's principal ones, which are found anew at each doping and temperature.", "While one sign of carrier conducts, the coefficient depends on how the relaxation time changes with energy, and not on its length. The second set of values has scattering in proportion to the density of states, which in doped crystals missed measurements by more, nearly always falling short, and sometimes had the wrong sign.", "The highest power factor is sought among the dopings of 10¹⁷ to 10²¹ per cm³ that give the coefficient the carriers' own sign, and leave the Fermi level within 0.5 eV of the gap.", "Doping only moves the Fermi level in the static crystal's bands, which is crude at 10²¹ per cm³. Phonon drag and polarons are left out, and whether the crystal can be so doped or so heated isn't calculated."], "caution": "Some of these results are doubtful; see the notes after them.", "structure": {"cell": {"a": 7.187, "b": 4.098, "c": 8.721, "beta": 106.81}, "sites": [["Ca", "2e", 0.1724, 0.25, 0.3989], ["Ca", "2e", 0.229, 0.25, 0.969], ["Ga", "2e", 0.4988, 0.25, 0.7282], ["Ge", "2e", 0.6996, 0.25, 0.3042], ["P", "2e", 0.8285, 0.25, 0.8225]], "relaxed_in": "r²SCAN+rVV10", "starting_structure": "a calculated one from the Alexandria database"}, "values": {"net_doping_per_cm3": [1e+18, 1e+19, 1e+20, 1e+21], "seebeck_coefficient_microvolt_per_K": {"300 K": [14, -218, -174, -51], "600 K": [34, -4, -191, -91], "900 K": [36, 24, -93, -116]}, "seebeck_coefficient_with_scattering_by_density_of_states_microvolt_per_K": {"300 K": [188, 121, -105, -16], "600 K": [129, 133, 68, -52], "900 K": [103, 105, 110, -51]}, "seebeck_coefficient_by_axis_microvolt_per_K": {"best conducting": {"300 K": [null, -172, -178, -62], "600 K": [71, 39, -180, -105], "900 K": [64, 53, -65, -129]}, "second": {"300 K": [-219, -308, -170, -33], "600 K": [-146, -182, -221, -65], "900 K": [-117, -130, -192, -90]}, "third": {"300 K": [-48, -244, -161, -32], "600 K": [6, -30, -182, -64], "900 K": [18, 8, -91, -90]}}, "conductivity_over_relaxation_time_1e18_per_ohm_m_s": {"300 K": [0.6, 0.77, 5.4, 37], "600 K": [3.3, 3.2, 5.2, 34], "900 K": [7.2, 7.1, 7.3, 31]}, "conductivity_over_relaxation_time_by_axis_1e18_per_ohm_m_s": {"best conducting": {"300 K": [1.3, 1.4, 9.0, 70], "600 K": [7.6, 7.1, 9.7, 66], "900 K": [17, 16, 15, 62]}, "second": {"300 K": [0.31, 0.64, 5.2, 31], "600 K": [1.5, 1.6, 4.3, 26], "900 K": [2.9, 3.0, 4.4, 22]}, "third": {"300 K": [0.19, 0.28, 2.0, 11], "600 K": [0.95, 0.94, 1.7, 9.0], "900 K": [2.0, 1.9, 2.1, 7.7]}}, "undoped_seebeck_coefficient_microvolt_per_K": {"300 K": 49, "600 K": 38, "900 K": 37}, "undoped_seebeck_coefficient_with_scattering_by_density_of_states_microvolt_per_K": {"300 K": 185, "600 K": 128, "900 K": 102}, "undoped_seebeck_coefficient_by_axis_microvolt_per_K": {"best conducting": {"300 K": 105, "600 K": 75, "900 K": 65}, "second": {"300 K": -184, "600 K": -142, "900 K": -115}, "third": {"300 K": -10, "600 K": 10, "900 K": 19}}, "undoped_conductivity_over_relaxation_time_1e18_per_ohm_m_s": {"300 K": 0.63, "600 K": 3.4, "900 K": 7.2}, "undoped_conductivity_over_relaxation_time_by_axis_1e18_per_ohm_m_s": {"best conducting": {"300 K": 1.4, "600 K": 7.7, "900 K": 17}, "second": {"300 K": 0.29, "600 K": 1.4, "900 K": 2.9}, "third": {"300 K": 0.19, "600 K": 0.96, "900 K": 2.0}}, "undoped_carriers_of_each_sign_per_cm3": {"300 K": 3.3e+18, "600 K": 2.1e+19, "900 K": 5.3e+19}, "fermi_level_above_the_conduction_band_bottom_eV": {"300 K": [-0.07, -0.04, 0.03, 0.17], "600 K": [-0.11, -0.09, -0.02, 0.16], "900 K": [-0.14, -0.14, -0.07, 0.14]}, "conductivity_mass_in_electron_masses": {"300 K": [0.5, 0.5, 0.52, 0.76], "600 K": [0.62, 0.62, 0.64, 0.84], "900 K": [0.75, 0.75, 0.76, 0.93]}, "seebeck_mass_in_electron_masses": {"300 K": [1.6, 1.6, 1.7, 1.7], "600 K": [1.7, 1.7, 1.7, 1.6], "900 K": [1.6, 1.6, 1.6, 1.5]}, "highest_power_factor_over_relaxation_time_1e10_W_per_m_K2_s": {"300 K": 17, "600 K": 35, "900 K": 44}, "doping_at_that_power_factor_per_cm3": {"300 K": 2e+20, "600 K": 4e+20, "900 K": 7e+20}, "seebeck_coefficient_at_that_power_factor_microvolt_per_K": {"300 K": -138, "600 K": -146, "900 K": -139}, "gap_of_these_bands_eV": 0.08}, "ground_state": {"method": "r²SCAN+rVV10", "program": "dft", "energy_above_hull_meV_per_atom": 70, "magnetic_order": "none"}, "notes_on_the_results": {"notes": ["The undoped crystal's own electrons and holes change the coefficient by 10 μV/K or more up to 10¹⁹ per cm³ at 300 K, up to 10²⁰ at 600 K and up to 10²⁰ at 900 K, and the second set's often at heavier doping and lower temperature too. Those values, of which some even have their sign reversed, hang on the gap, and on giving electrons and holes the same relaxation time. r²SCAN usually makes a gap too narrow. HSE06 gives these bands a gap of 0.34 eV.", "The bands have a gap of 0.08 eV, against a gap of 0.08 eV without spin–orbit coupling. A narrow gap or an overlap can change much with the method, and these results with it.", "Within 0.3 eV of their bottom, the conduction bands have minima at a point near k = (0.28, 0.47, −0.19) (2 valleys). Here k is in the reciprocal axes of the conventional cell. Valleys with a barrier of under 15 meV between them count as one. Where two bands cross, the interpolation can make the crossing look like a valley.", "The sums count the calculated bands' states within 1.2 eV of the band edges, with BoltzTraP2's limit on the Fermi function's argument (fd._FD_XMAX) set to 60. For the second set, our script finds the mean squared velocity at each energy in bins of 0.005 meV, on up to eight randomly shifted k-meshes.", "BoltzTraP2 interpolated the bands from 1,623 k-points that symmetry leaves distinct, and misses further points near the edges by about 1 meV. The crystal's lattice planes lie up to 8.3 Å apart, so each k-point near a band edge was put on a line of 12 across the zone, at right angles to those planes. As a check, the sums were repeated with lines of half as many, and with a Fourier series that is smoother from one line to the next, and on a coarser mesh of the interpolated bands, each time with other random shifts. That changes the given tables of Seebeck coefficients and conductivities by 5% or less, with a coefficient's size taken as at least 86 μV/K and at most 500. Any that it changes by over 5%, or doesn't give, is null, as is an axis's coefficient wherever its conductivity is. So is any mass or power factor that rests on one, or itself changes by over 10%, or whose best doping isn't settled.", "The remaining notes are on the crystal's structure and ground state.", "In r²SCAN+rVV10, a gap as narrow as this crystal's is often half the real one, or less."]}, "run_times": {"this_property": ["r²SCAN single point, 2 runs (10 atoms): 7 s (36 k-points) and 16 s (168 k-points) on 4 vCPUs (AMD EPYC).", "r²SCAN single point with band energies (10 atoms, 96 k-points, bands at 155 k-points): 10 s on 16 vCPUs (AMD EPYC).", "r²SCAN single point with band energies, 3 runs (10 atoms, 96 k-points): from 14 s (bands at 21 k-points) to 14 s (bands at 15 k-points) on 4 vCPUs (AMD EPYC), summing to 42 s.", "r²SCAN+SOC single point with band energies, 4 runs (10 atoms, 72 k-points): from 12 s (bands at 52 k-points) to 81 s (bands at 257 k-points) on 16 vCPUs, summing to 3.1 min.", "r²SCAN+SOC single point with band energies, 5 runs (10 atoms, 72 k-points, bands at 207 k-points): 1.7 to 3.0 min each on 16 vCPUs (Intel Xeon), summing to 10 min.", "BoltzTraP2, band interpolation and Boltzmann transport, 4 runs (10 atoms, 8 bands): from 29 s to 58 s (both of those: 1,623 irreducible k-points) on 4 vCPUs (AMD EPYC), summing to 3.2 min.", "BoltzTraP2, band interpolation and search for valleys (10 atoms, 8 bands, 594 irreducible k-points): 18 s on 4 vCPUs (Intel Xeon).", "Together these used 3.9 vCPU-hours."]}}